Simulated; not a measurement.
{"formula": "CaGa2Se4", "space_group": "Fddd", "property": "point defect", "of": {"defect": "N on Se's site", "site": ["Se", "32h", 0.0021, 0.0932, 0.2486]}, "method": {"name": "HSE06 supercell at one k-point, with the atoms held where r²SCAN left them after a search in PBEsol, and corrected for its size", "program": "VASP 6.6.1, with our DFT code for the band gap and the permittivities, and pydefect 0.10.1 for the correction", "known_error": "Only two deep acceptors' levels were checked, which were 0.06 and 0.13 eV deeper than measured; it binds localised holes less deeply than our study in r²SCAN, by up to 2 eV in the widest gaps."}, "notes": ["Only the nearest neighbours are listed, so longer bonds may be left out.", "The remaining notes are on the crystal's structure and ground state.", "The gap in r²SCAN is typically 20 to 30% too narrow, by our tests."], "caution": "Some of these results are doubtful; see the notes after them.", "structure": {"origin_choice": 2, "cell": {"a": 12.737, "b": 21.107, "c": 21.213}, "sites": [["Ca", "8a", 0.125, 0.125, 0.125], ["Ca", "8b", 0.125, 0.125, 0.625], ["Ca", "16g", 0.125, 0.125, 0.3729], ["Ga", "32h", 0.0848, 0.3044, 0.2497], ["Ga", "32h", 0.1237, 0.2612, 0.7506], ["Se", "32h", 0.0021, 0.0932, 0.2486], ["Se", "32h", 0.016, 0.083, 0.7514], ["Se", "32h", -0.0016, 0.2502, 0.1631], ["Se", "32h", 0.0016, 0.2501, 0.6636]], "relaxed_in": "r²SCAN", "starting_structure": "a measured one from the Crystallography Open Database"}, "values": {"host_band_gap_eV": 3.03, "stable_charges": [0, -1], "further_charges_may_be_stable": true, "transition_levels": [{"charges": "0/-1", "above_valence_band_eV": 0.68, "below_conduction_band_eV": 2.35}]}, "ground_state": {"method": "r²SCAN", "program": "our DFT code", "energy_above_hull_meV_per_atom": 0, "magnetic_order": "none"}, "notes_on_the_results": {"notes": ["Charges from +1 to −1 were calculated, in a supercell of 56 atoms whose images lie 12.3 Å apart. There, at one mean-value k-point, away from Γ, VASP relaxed eleven defect structures with PBEsol, and then, with r²SCAN, the best at each charge that the defect held. A relaxation stops, often at its first step in the second functional, once it is predicted to gain under 4 meV more in the first or 8 meV in the second, and that gain is counted. One that runs out of steps may have up to 50 meV left. The size correction (after Kumagai and Oba) uses a static permittivity of 9.8 to 12.6 by axis. Of three sites it is on the one that is lowest at a charge of −1, by 0.13 and 0.35 eV in PBEsol. Its other charges were started only there, and on another site its levels may differ. Of the four sites that Se has, only three were calculated.", "VASP then ran HSE06 on two of the defect's structures and on the perfect cell, with the atoms held. Those are the states that were stable in r²SCAN or might become so, and the hybrid hasn't tested any other charge. The valence-band top is the perfect cell's highest level, moved by r²SCAN's step from its k-point to the true top, and the gap of 3.0 eV is HSE06's by our DFT code.", "As the Fermi level rises through the gap, the defect's charge goes from 0 to −1. (0/−1) lies 0.68 eV above the valence-band top and 2.35 eV below the conduction-band bottom. No positive state was found to be stable in the gap (but no starting structure put a second hole into the first one's distortion).", "Counting from the valence-band top, the study from r²SCAN's energies, in the same gap, has (0/−1) at 0.72 eV. That study's energy at a charge of 0 isn't plain r²SCAN's, whose self-interaction tends to spread a carrier. The trapped hole's energy is taken from its orbital, as calculated in the same structure without that carrier.", "At a charge of −1, it has 2 Ga at 1.91 Å and 2 Ca at 2.45 Å, where Se had 2 Ga at 2.38 to 2.43 Å and 2 Ca at 3.13 Å, and lies 0.3 Å off the site, and 2 Ca atoms have moved 0.8 Å towards the defect's site. At a charge of 0, with one unpaired electron and 82% of the atoms' spin on one N, it has 2 Ga at 1.92 Å and 1 Ca at 2.50 Å, where Se had 2 Ga at 2.38 to 2.43 Å and 2 Ca at 3.13 Å (of which 1 Ca is now 4.07 Å away), and lies 0.7 Å off the site.", "With self-interaction taken out, the study in r²SCAN traps a hole 0.72 eV from the valence-band top, at a charge of 0. Methods can differ by half an eV or more on such a carrier, even on one structure.", "HSE06 often makes so wide a gap too narrow, by a few tenths of an eV or, in the widest, by over 2 eV, so levels may lie further from one edge or both than is given, and one just inside the true gap may be missed.", "The remaining notes are on the crystal's structure and ground state.", "An estimate puts this formula's other structure higher. It rests on a stored DFT result in our DFT code's r²SCAN+rVV10, shifted by a fit to the scale of our DFT code's r²SCAN. Only the shift depends on a structure that a learned potential relaxed."]}, "run_times": {"this_property": ["Our DFT code, r²SCAN single point (56 atoms, 2×2×2 k-mesh): 39 s on 4 vCPUs (AMD EPYC).", "Our DFT code, HSE06 single point with band energies (56 atoms, 4 k-points, bands at 3 k-points): 15 min on 32 vCPUs (AMD EPYC).", "Our DFT code, r²SCAN single point with band energies (56 atoms, 3×3×3 k-mesh, bands at 4 k-points): 35 s on 16 vCPUs (AMD EPYC).", "Our DFT code, r²SCAN DFPT Γ-point phonons, permittivity and Born charges with their ground state (56 atoms, 16 k-points, further k-points of its own for the field's response): 9.6 min on 16 vCPUs (AMD EPYC).", "pydefect, finite-size charge corrections, 18 runs: 2 to 4 s each on 4 vCPUs, summing to 45 s.", "Its runs, timed or not, include those on the perfect crystal, and the semilocal search for the defect's structures."]}}